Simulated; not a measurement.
{"formula": "Ag4Sb", "space_group": "I4/m", "property": "optical response and colour of a metal", "method": {"name": "r²SCAN", "program": "dft", "known_error": "In our tests on 21 metals, its reflectance near 633 nm missed the measured one by 4 percentage points in the median, but by 19 to 28 in copper, TiN and AuAl₂, and in an earlier test by 38 in VN."}, "notes": ["The spectrum is that of independent particles, without local fields or spin–orbit coupling. The free electrons' damping isn't calculated, but taken as 0.1 eV. The transitions between bands are smeared by 0.1 eV, and their lifetimes, which would smooth peaks and dips, are left out.", "A reflectance is a flat surface's at normal incidence, and the colour is that of its mirror reflection in daylight. They and ε are means over polarisations. The film is free-standing and has that mean ε, and the sunlight is AM1.5G. The sphere is far smaller than the wavelength, and a value for a range is a mean over photon energy.", "r²SCAN puts the filled d bands of Ag too high, so any transitions from them begin too low, in a true metal by some tenths of an eV.", "The lowest plasmon is taken as the first energy at which ε₁ rises through zero with an ε₂ under 2, or under 5 if that zero is sharp. The strongest peak of energy loss can lie far higher. Over 8 eV ε₁ often grazes zero, so the plasmon can be many eV wide, and another zero could have counted. Its energy hasn't been tested against measurement."], "structure": {"cell": {"a": 6.682, "c": 4.254}, "sites": [["Ag", "8h", 0.1926, 0.3997, 0], ["Sb", "2a", 0, 0, 0]], "relaxed_in": "r²SCAN", "starting_structure": "a calculated one from the Alexandria database"}, "values": {"unscreened_plasma_energy_of_free_electrons_eV": 5.39, "least_unscreened_plasma_energy_over_polarisations_eV": 4.84, "polarisation_of_plasmon_and_onset": "across c", "lowest_plasmon_eV": 8.98, "interband_onset_eV": null, "reflectance_percent": {"450 nm": 62, "550 nm": 66, "633 nm": 65, "650 nm": 64}, "permittivity_at_633_nm": {"ε1": -9.6, "ε2": 23}, "interband_ε2": {"0.5 eV": 36, "0.75 eV": 49, "1 eV": 43, "1.25 eV": 38, "1.5 eV": 28, "2 eV": 22, "3 eV": 9.2, "5 eV": 5.1}, "plasmonic_quality_−ε1/ε2_at_633_nm": 0.42, "colour_CIELAB": {"L*": 85, "a*": -3, "b*": 3, "C*": 4}, "sunlight_absorbed_by_an_opaque_piece_percent": 33, "daylight_through_a_10_nm_film_percent": 21, "width_of_hyperbolic_range_eV": 0.0, "absorption_of_a_small_sphere_in_water_um2_per_um3": {"400 to 700 nm": 17, "700 to 1350 nm": 4.1}, "mean_interband_ε2_from_800_to_2500_nm": 40}, "ground_state": {"method": "r²SCAN", "program": "dft", "energy_above_hull_meV_per_atom": 54, "magnetic_order": "none"}, "notes_on_the_results": {"notes": ["The free electrons' plasma energy is 5.39 eV (5.6 across c and 4.8 along c). The plasmon is given for light polarised across c, where the crystal conducts best. With the transitions between bands, the lowest plasmon lies at 8.98 eV, where that polarisation's ε₁ rises through zero and ε₂, with the free electrons' part, is 2.0.", "Up to 8 eV, the mean ε₂ of the transitions between bands has a local peak of 52 at 0.8 eV. For light polarised across c, the ε₂ of the transitions between bands is already over 1 at 0.3 eV, the lowest energy that is looked at, so no onset is given. A clear window, in which it stays under 1 just above the plasmon, is looked for only where the plasmon lies under 5 eV.", "At 633 nm, depending on the polarisation, it reflects 67% across c and 60% along c, a contrast of 7 points.", "The absorption of a small sphere of it in water has no strong, clear peak between 0.5 and 5 eV, but rises to 98 μm² per μm³ by 5 eV. The sphere's plasmon needs ε₁ near −3.5 and a small ε₂."]}, "run_times": {"this_property": ["r²SCAN single point with independent-particle optics (5 atoms, 640 k-points, 320-point k-mesh for the optics, 75 bands, k·p interpolation between the k-points): 37 s on 4 vCPUs (AMD EPYC)."]}}